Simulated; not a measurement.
{"formula": "FeNiRhIr", "space_group": "Pmm2", "property": "band gap", "method": {"name": "HSE06, without phonons or spin–orbit coupling", "program": "dft", "known_error": "In our tests HSE06 closed several narrow gaps, of up to 0.3 eV, and an optical one of 0.75 eV. A zero can also be false where the real crystal has a lower symmetry."}, "notes": ["The remaining notes are on the crystal's structure and ground state.", "r²SCAN puts the magnetic metals Cr, Fe and Co too low in energy beside many of their compounds, so one that has been made can seem unstable, most of all where that element is among its competing phases.", "r²SCAN can give a metal moments that are too large, or that the real one lacks, and can choose the wrong order."], "values": {"band_gap_eV": 0.0}, "structure": {"cell": {"a": 2.728, "b": 3.462, "c": 5.408}, "sites": [["Fe", "1a", 0, 0, 0], ["Ni", "1a", 0, 0, 0.4968], ["Rh", "1d", 0.5, 0.5, 0.7455], ["Ir", "1d", 0.5, 0.5, 0.2504]], "relaxed_in": "r²SCAN", "starting_structure": "a calculated one from the Alexandria database"}, "ground_state": {"method": "r²SCAN", "program": "dft", "energy_above_hull_meV_per_atom": 54, "band_gap_eV": 0.0, "band_gap_with_spin_orbit_eV": 0.0, "magnetic_order": "antiferromagnetic"}, "run_times": {"this_property": ["HSE06 single point with band energies (8 atoms, 180 k-points, bands at 11 k-points, spin-polarised): 82 s on 16 vCPUs (AMD EPYC).", "HSE06 single point (8 atoms, 180 k-points, spin-polarised): 62 s on 16 vCPUs (AMD EPYC).", "Together these used 38 vCPU-minutes."]}}